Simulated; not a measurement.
{"formula": "AuZnIn2", "space_group": "Amm2", "property": "relaxed structure and formation energy", "method": {"name": "r²SCAN", "program": "dft", "known_error": "On alloys and other crystals with few anions or none in our tests, it missed measured formation enthalpies by 0.05 eV per atom and volumes by 1.5% on average. Its competing phases and elements may have used any of our builds. Put on one zero, their energies agreed within 0.13 meV per atom in nine of ten, but about one magnetic run in fifty ended in another state."}, "notes": ["The values with spin–orbit coupling rest on a further run, with no atom moved. All the others leave it out.", "The hull is built from a list of measured and predicted phases of these elements, in the same method. Most of those were relaxed by a learned potential and then loosely by DFT, which in a few left the potential's cell as it was.", "In our tests the cohesive energies of 22 transition metals missed by 0.4 eV per atom on average, and a compound carries its elements' errors in proportion.", "The states at the Fermi level are averaged over about 0.1 eV.", "A label such as In1 counts that element's sites, in the structure's order.", "The formation energy is relative to fcc Au, hcp Zn and tetragonal In.", "Our list of phases has no other structure of this formula, so none was compared."], "values": {"formation_energy_eV_per_atom": -0.142, "energy_above_hull_meV_per_atom": 92, "cohesive_energy_eV_per_atom": 2.56, "band_gap_eV": 0.0, "states_at_fermi_level_per_eV_per_atom": 0.3, "unenhanced_sommerfeld_coefficient_mJ_per_K2_per_mol_of_atoms": 0.7, "density_g_per_cm3": 9.83, "volume_Å3_per_atom": 20.78, "magnetic_order": "none", "formation_energy_with_spin_orbit_eV_per_atom": -0.148, "band_gap_with_spin_orbit_eV": 0.0, "states_at_fermi_level_with_spin_orbit_per_eV_per_atom": 0.3, "dimensions_of_bonding": 3, "is_polar": true, "nearest_neighbours_Å": {"Au–Zn": 2.64, "Zn–In": 2.72, "Au–In": 2.8}, "neighbours": {"Au": "2 Zn at 2.64 Å and 7 In (1 at 2.80, 2 at 2.95 and 4 at 2.98 Å)", "Zn": "2 Au at 2.64 Å and 7 In (1 at 2.72, 4 at 2.96 and 2 at 3.00 Å)", "In1": "3 Au (1 at 2.80 and 2 at 2.95 Å), 4 Zn at 2.96 Å and 6 In (4 at 3.55 and 2 at 3.63 Å)", "In2": "3 Zn (1 at 2.72 and 2 at 3.00 Å), 4 Au at 2.98 Å and 6 In (4 at 3.55 and 2 at 3.63 Å)"}, "shortest_distances_of_other_pairs_Å": {"Au–Au": 3.89, "Zn–Zn": 3.89}, "lowest_mixture_of_other_formulas": [{"formula": "AuIn2", "space_group": "Fm-3m", "share_of_atoms": 0.75, "formation_energy_eV_per_atom": -0.312, "structure_is_from": "the Materials Project"}, {"formula": "Zn", "share_of_atoms": 0.25}], "energy_above_that_mixture_meV_per_atom": 92}, "structure": {"cell": {"a": 4.263, "b": 3.893, "c": 10.016}, "sites": [["Au", "2a", 0, 0, 0], ["Zn", "2b", 0.5, 0, 0.155], ["In", "2a", 0, 0, 0.7207], ["In", "2b", 0.5, 0, 0.4268]], "relaxed_in": "r²SCAN", "before_relaxation": {"source": "a calculated one from the Alexandria database", "space_group": "Pm", "cell": {"a": 3.91, "b": 4.287, "c": 5.466, "beta": 109.64}, "sites": [["Au", "1a", 0, 0, 0], ["Zn", "1b", 0.1578, 0.5, 0.3127], ["In", "1a", 0.7195, 0, 0.4455], ["In", "1b", 0.4288, 0.5, 0.8503]]}}, "notes_on_the_results": {"notes": ["DFT reaches this structure both by itself and after a learned potential has taken the relaxation's first steps. No distortion of lower symmetry was looked for, except any that an order of spins or orbitals brings, so the crystal may be unstable against one.", "The crystal's relaxation began in space group Pm with 4 atoms in the primitive cell, and ended within 0.03 Å of the higher symmetry of space group Amm2.", "No lower state came from starting with parallel spins."]}, "run_times": {"relaxation_and_ground_state": ["The learned potential PET-MAD, first guess at the structure, which DFT may not use (4 atoms): 14 s on 4 vCPUs (AMD EPYC).", "r²SCAN single point, 5 runs (4 atoms): from 12 s (120 k-points, spin-polarised) to 24 s (420 k-points, spin-polarised, light settings) on 4 vCPUs (Intel Xeon), summing to 85 s.", "r²SCAN relaxation, 3 runs (4 atoms): from 18 s (160 k-points, 6 steps) to 46 s (420 k-points, 9 steps) on 4 vCPUs (Intel Xeon), summing to 1.8 min.", "r²SCAN relaxation (4 atoms, 2,574 k-points, 6 steps): 42 s on 16 vCPUs (Intel Xeon).", "r²SCAN single point with band energies (4 atoms, 540 k-points, bands at 684 k-points): 14 s on 16 vCPUs (Intel Xeon).", "r²SCAN single point with density of states (4 atoms, 1,836 k-points): 22 s on 16 vCPUs (Intel Xeon).", "r²SCAN+SOC single point with density of states (4 atoms, 1,836 k-points): 84 s on 16 vCPUs (Intel Xeon).", "Together these used 57 vCPU-minutes."]}}